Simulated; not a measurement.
{"formula": "MgAg2In", "space_group": "Fm-3m", "property": "optical response and colour of a metal", "method": {"name": "r²SCAN", "program": "dft", "known_error": "In our tests on 21 metals, its reflectance near 633 nm missed the measured one by 4 percentage points in the median, but by 19 to 28 in copper, TiN and AuAl₂, and in an earlier test by 38 in VN."}, "notes": ["The spectrum is that of independent particles, without local fields or spin–orbit coupling. The free electrons' damping isn't calculated, but taken as 0.1 eV. The transitions between bands are smeared by 0.1 eV, and their lifetimes, which would smooth peaks and dips, are left out.", "A reflectance is a flat surface's at normal incidence, and the colour is that of its mirror reflection in daylight. They and ε are means over polarisations. The film is free-standing and has that mean ε, and the sunlight is AM1.5G. The sphere is far smaller than the wavelength, and a value for a range is a mean over photon energy.", "r²SCAN puts the filled d bands of Ag too high, so any transitions from them begin too low, in a true metal by some tenths of an eV.", "The lowest plasmon is taken as the first energy at which ε₁ rises through zero with an ε₂ under 2, or under 5 if that zero is sharp. The strongest peak of energy loss can lie far higher. Over 8 eV ε₁ often grazes zero, so the plasmon can be many eV wide, and another zero could have counted. Its energy hasn't been tested against measurement."], "values": {"unscreened_plasma_energy_of_free_electrons_eV": 7.72, "lowest_plasmon_eV": 9.68, "interband_onset_eV": null, "reflectance_percent": {"450 nm": 74, "550 nm": 66, "633 nm": 63, "650 nm": 62}, "permittivity_at_633_nm": {"ε1": -3.6, "ε2": 32}, "interband_ε2": {"0.5 eV": 32, "0.75 eV": 6.4, "1 eV": 2.1, "1.25 eV": 2.1, "1.5 eV": 9.2, "2 eV": 31, "3 eV": 11, "5 eV": 1.7}, "plasmonic_quality_−ε1/ε2_at_633_nm": 0.11, "colour_CIELAB": {"L*": 85, "a*": 1, "b*": -6, "C*": 6}, "sunlight_absorbed_by_an_opaque_piece_percent": 29, "daylight_through_a_10_nm_film_percent": 13, "absorption_of_a_small_sphere_in_water_um2_per_um3": {"400 to 700 nm": 9.1, "700 to 1350 nm": 6.3}, "mean_interband_ε2_from_800_to_2500_nm": 7.0}, "structure": {"cell": {"a": 6.69}, "sites": [["Mg", "4a", 0, 0, 0], ["Ag", "8c", 0.25, 0.25, 0.25], ["In", "4b", 0.5, 0.5, 0.5]], "relaxed_in": "r²SCAN", "starting_structure": "a calculated one from the Materials Project"}, "ground_state": {"method": "r²SCAN", "program": "dft", "energy_above_hull_meV_per_atom": 0, "magnetic_order": "none"}, "notes_on_the_results": {"notes": ["The mean ε₁ first rises through zero at 1.44 eV, but with an ε₂ of 7.8 that is too damped to count as a plasmon. The lowest zero that is sharp, or has little loss, is the plasmon at 9.68 eV.", "Up to 8 eV, the mean ε₂ of the transitions between bands has a local peak of 32 at 1.9 eV. It is already over 1 at 0.3 eV, the lowest energy that is looked at, so no onset is given. A clear window, in which it stays under 1 just above the plasmon, is looked for only where the plasmon lies under 5 eV.", "Between 0.5 and 5 eV, a small sphere of it in water absorbs with its most prominent peak at 1.40 eV, where its cross-section for each volume is 24 μm² per μm³ and ε is −4.1 + 6.3i. By 5 eV that cross-section has risen further, to 308. The sphere's plasmon needs ε₁ near −3.5 and a small ε₂."]}, "run_times": {"this_property": ["r²SCAN single point with independent-particle optics (4 atoms, 9×9×9 k-mesh, 23 empty bands): 44 s on 4 vCPUs (AMD EPYC)."]}}